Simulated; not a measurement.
{"formula": "Rb2Ba3Cu2Sb2S10", "space_group": "C2/m", "property": "lattice thermal conductivity", "of": {"temperature_K": 600}, "method": {"name": "the phonons' Boltzmann equation with three-phonon, four-phonon and isotope scattering, and wave-like tunnelling between branches, on forces from r²SCAN+rVV10", "program": "The DFT code, phono3py 4.13 and FourPhonon 1.3, with our own scripts for the force constants", "known_error": "In our tests near 300 K, some in PBEsol, crystals that were too anharmonic for this method or had imaginary modes came out at 0.3 to 4 times the measured value."}, "notes": ["The crystal is taken as perfectly ordered, and any mixing of its elements on one kind of site, as in a solid solution, would usually lower the conductivity, and greatly if their masses differ widely.", "An element's sites are numbered in the order in which the structure lists them.", "Wavevectors q are in the reciprocal axes of the conventional cell.", "The values leave out spin–orbit coupling.", "The remaining notes are on the crystal's structure and ground state.", "r²SCAN+rVV10 puts Cu's and Ag's filled d levels too high, so such a compound's gap is typically 0.6 to 1.1 eV too narrow, and can close."], "caution": "Some of these results are doubtful; see the notes after them.", "values": {"conductivity_W_per_m_K": null}, "structure": {"cell": {"a": 15.878, "b": 7.344, "c": 9.257, "beta": 116}, "sites": [["Rb", "4i", 0.2895, 0, 0.066], ["Ba", "2a", 0, 0, 0], ["Ba", "4i", 0.1664, 0, 0.5098], ["Cu", "4h", 0, 0.2927, 0.5], ["Sb", "4i", 0.4331, 0, 0.7814], ["S", "4i", 0.3825, 0, 0.4919], ["S", "8j", 0.0653, 0.1464, 0.738], ["S", "8j", 0.1698, 0.2551, 0.2198]], "relaxed_in": "r²SCAN+rVV10", "starting_structure": "a calculated one from the Open Quantum Materials Database"}, "ground_state": {"method": "r²SCAN+rVV10", "program": "dft", "energy_above_hull_meV_per_atom": 0, "magnetic_order": "none"}, "notes_on_the_results": {"notes": ["The conductivity isn't settled, since in displacements as large as thermal motion's at 600 K the cubic forces are 32.4% of the harmonic ones, and we trust force constants of the lattice at rest only up to 30%. The fitted force constants give no imaginary phonon.", "Its phonons' widths are on average 18.8% of their frequencies, counting none as over 100%, where we trust this perturbation theory only up to 8%. Without four-phonon scattering, whose calculated rates are unsure once they are so high, the mean width would be 8.9%. The solution itself came to 0.38 W/(m K), as a mean over directions. That and the figures below may be far off, and count as no values. In our tests, crystals that were too anharmonic mostly came out at 0.4 to 0.9 times their measured conductivities, but CuI at 4 times. The force constants were fitted to the forces in 74 randomly displaced supercells, with Born charges found by perturbation theory with r²SCAN.", "By direction, the solution came to 0.37 W/(m K) along a, 0.44 along b and 0.38 along c, and its principal values are 0.30, 0.41 and 0.44. The lowest lies 28° from the normal to b and c.", "The heat capacity is 1.60 MJ/(m³ K). In displacements as large as classical thermal motion's, the cubic forces are 32% of the harmonic ones. The strongest bonds set that figure, which says little of a loosely held atom. Over all the modes, most of which carry little heat, the phonons' widths are on average 18.8% of their frequencies, and would be 8.9% without four-phonon scattering. Four-phonon collisions make 35% of the scattering of those that carry the heat.", "Half of the heat is carried by phonons below 27 cm⁻¹, and nine tenths below 86, in a spectrum that reaches 419 and whose widest gap runs from 357 to 411. Half is carried by free paths of over 5.6 nm, in modes that hold 0.42% of the heat capacity. Half is carried by phonons that are faster than 1.8 km/s, and half by those that live longer than 2.6 ps. These medians follow whichever modes still carry the heat, so more scattering can raise them.", "By frequency, in steps of 20 cm⁻¹ from zero, the shares of the heat are 26, 46, 11, 7, 3, 1, 0, 1, 1 and 0%, with 5% above 200. By branch, counted from the lowest at each wavevector, the first 6 carry 20, 31, 26, 2, 1 and 1%, and the other 51 together 19%.", "These are the 8 modes with the largest shares of the heat on this mesh of 378 wavevectors, each with its number of equivalent wavevectors, its frequency, speed and lifetime, and their joint share: branch 3 at q = (0, 0, 1/7), ×2, 21 cm⁻¹, 3.6 km/s, 8.9 ps, 5.8%; branch 3 at q = (1/3, 0, −1/7), ×2, 27 cm⁻¹, 3.6 km/s, 5.8 ps, 4.7%; branch 3 at q = (1/3, 0, 0), ×2, 26 cm⁻¹, 3.2 km/s, 5.8 ps, 3.5%; branch 3 at q = (0, 1/9, 0), ×2, 18 cm⁻¹, 3.4 km/s, 5.5 ps, 2.6%; branch 2 at q = (0, 1/9, 0), ×2, 11 cm⁻¹, 2.2 km/s, 13 ps, 2.6%; branch 1 at q = (1/3, 1/9, −1/7), ×4, 17 cm⁻¹, 1.8 km/s, 7.0 ps, 2.2%; branch 2 at q = (1/3, 0, −1/7), ×2, 15 cm⁻¹, 2.0 km/s, 8.9 ps, 2.2%; branch 3 at q = (0, 1/9, 1/7), ×4, 28 cm⁻¹, 3.5 km/s, 2.0 ps, 2.0%. The modes nearest Γ also stand for the longer waves that the mesh misses, so their shares, and those of the lowest frequencies, depend on the mesh. The four-phonon rates are sampled at random, so the lifetime and share of a mode that is scattered mostly that way can be far off.", "It would be 29% higher without four-phonon scattering, the same with one isotope of each element, and the same by relaxation times. Tunnelling between modes gives 58% of it, or 0.22 W/(m K), which is left out of the shares of the heat above. Our own correction for the longest sound waves, which phono3py's mesh samples poorly, gives 8% of the conductivity. In grains of 100 nm, whose walls scatter every phonon, it is 0.36 W/(m K), or 95% as much. That includes 0.22 W/(m K) of tunnelling, which was calculated again with the walls' scattering added to the modes' widths. Of the heat in those grains, tunnelling aside, half is carried below 28 cm⁻¹ and nine tenths below 93, and the lowest three branches carry 74%. With tunnelling, the conductivity within such a grain is 0.35 W/(m K) along a, 0.43 along b and 0.36 along c. Tunnelling isn't calculated again for the mean values without four-phonon scattering and with one isotope of each element, but is held at 0.22 W/(m K).", "By the fitted force constants, the lowest optical mode at Γ is 45 cm⁻¹, with 61% of its kinetic energy on Ba (61% on Ba2), 21% on Cu and 14% on S; and the lowest mode of the waves that double the cell, at q = (1, 0, 1/2), is 28 cm⁻¹, moving the atoms mostly along b, with 77% of its kinetic energy on Ba (70% on Ba2), 11% on S and 10% on Cu. Under 40 cm⁻¹ the fit can be off by tens of cm⁻¹, and can hide a weak instability. A mode can be low because its atoms are heavy, so these shares needn't show which atom is held most loosely.", "At 600 K its phonons are strongly damped. Heat then also shifts their frequencies, which is left out, and can change the value by a third or more.", "A separate calculation of its harmonic spectrum, by frozen waves, found no imaginary mode at its own wavevectors."]}, "run_times": {"this_property": ["Drawing of randomly displaced supercells: 2 s on 4 vCPUs (AMD EPYC).", "r²SCAN+rVV10 single point, 78 runs: from 10 s (57 atoms, 4 k-points) to 63 s (95 atoms, 4 k-points) on 16 vCPUs, summing to 28 min.", "r²SCAN DFPT permittivity and Born charges with their ground state (19 atoms, 36 k-points, further k-points of its own for the field's response): 44 s on 16 vCPUs (AMD EPYC).", "phono3py and FourPhonon, phonon Boltzmann transport with three-phonon scattering and randomly sampled four-phonon processes, after a fit of force constants to given forces (19 atoms, 378 three-phonon q-points): 9.5 min on 16 vCPUs (AMD EPYC).", "Together these used 10 vCPU-hours."]}}